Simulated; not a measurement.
{"formula": "BaRu2BP", "space_group": "I4mm", "property": "electric field gradients and quadrupole couplings", "method": {"name": "r²SCAN", "program": "dft", "known_error": "In our tests on 74 crystals, 83 quadrupole couplings of various elements lay typically 10% from the measured ones, and within 25% four times in five, though small ones can be far off."}, "notes": ["The gradients are for atoms at rest. Vzz is the tensor's principal value of largest size. A coupling is the size of eQVzz/h, for the isotope's tabulated quadrupole moment Q (Stone, IAEA, INDC(NDS)-0833, 2021)."], "caution": "Some of these results are doubtful; see the notes after them.", "values": {"sites": {"Ba": {"Vzz_1e21_V_per_m2": -18.5, "asymmetry": 0.0, "isotope": "137Ba", "quadrupole_coupling_size_MHz": 106, "highest_NQR_line_MHz": 52.8}, "Ru": {"Vzz_1e21_V_per_m2": 12.4, "asymmetry": 0.17, "isotope": "101Ru", "quadrupole_coupling_size_MHz": 138, "highest_NQR_line_MHz": 41.0}, "B": {"Vzz_1e21_V_per_m2": 1.86, "asymmetry": 0.0, "Vzz_axis": "along c", "isotope": "11B", "quadrupole_coupling_size_MHz": 1.83, "highest_NQR_line_MHz": 0.914}, "P": {"Vzz_1e21_V_per_m2": -1.56, "asymmetry": 0.0}}}, "structure": {"cell": {"a": 4.039, "c": 11.544}, "sites": [["Ba", "2a", 0, 0, 0], ["Ru", "4b", 0, 0.5, 0.2416], ["B", "2a", 0, 0, 0.6856], ["P", "2a", 0, 0, 0.3343]], "relaxed_in": "r²SCAN", "starting_structure": "a calculated one from the Open Quantum Materials Database"}, "ground_state": {"method": "r²SCAN", "program": "dft", "energy_above_hull_meV_per_atom": 0, "magnetic_order": "none"}, "notes_on_the_results": {"notes": ["By Löwdin's projections, B's p orbital along the axis of Vzz holds 0.66 electrons, and the two across it 0.88 each on average. These counts move charge from anions to cations, so they compare only between sites with like neighbours, and to about 0.03 electron. In our tests such counts followed large changes of a gradient, but not always those of about 10%.", "At Ba, Ru and P, a coarser mesh of k-points may change the gradient by up to a quarter, or by 0.04 × 10²¹ V/m² where it is small."]}, "run_times": {"this_property": ["r²SCAN single point with electric field gradients, 2 runs (5 atoms): 31 s (2,048 k-points) and 40 s (4,000 k-points) on 4 vCPUs.", "r²SCAN single point (5 atoms, 864 k-points): 17 s on 4 vCPUs (AMD EPYC).", "Together these used 5.9 vCPU-minutes."]}}